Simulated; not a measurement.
{"material": "Pt(111) on RuO₂(101) (rutile structure)", "family": "metal films on metallic oxides", "design": {"metal": "Pt(111)", "substrate": "RuO2(101)"}, "interface": "Pt(111) on RuO₂(101) (rutile structure)", "metal_structure": "fcc", "model": "A clean film on a clean face, at 0 K. It is strained to a common cell with at least six of its atoms to a layer, and never to a smaller one or a multiple of that, even where the two lattices match, so it usually meets the face at many different sites. The work of adhesion is the work to part them, or twice the metal's surface energy if that is less. The contact angle follows from it by the Young–Dupré equation.", "method": "r²SCAN+rVV10 with PAW at 450 eV, in the DFT code. The learned potential PET-MAD searched for the face's reconstruction and the film's placing, and DFT relaxed the lowest that it found, with the ceramic's lower half held and the film's outer layers rigid. There is no dipole correction. Each material's crystal and surface energy, and an insulator's band edges, were calculated once beforehand, and aren't among this design's timed runs.", "check_against_measurements": {"summary": "No measurement of wetting was found for these crystals, so the values are unchecked. On insulating oxides and halides, the same method's changes were 0.73 J/m² off, against 0.84 for predicting none.", "properties": {}}, "known_limit": "There is no Hubbard U, and no spin unless the metal is a magnet, so the oxide's metal ions at the cut face may be poorly described.", "work_of_adhesion_J_per_m2": 1.95, "work_to_part_J_per_m2": 1.95, "work_to_part_before_sides_relax_J_per_m2": 2.53, "work_to_part_by_PET_MAD_J_per_m2": 1.42, "given_back_as_sides_relax_J_per_m2": {"film": 0.17, "ceramic": 0.41}, "contact_angle_degrees": 94, "metal_surface_energy_J_per_m2": 2.1, "ceramic_surface_energy_mean_of_both_faces_J_per_m2": 1.82, "first_layer_above_highest_ceramic_atom_angstrom": 1.88, "first_layer_to_nearest_ceramic_atom": {"Pt–O": {"least_angstrom": 2.03, "mean_angstrom": 2.45, "film_atoms": 11, "film_atoms_near_the_least": 6, "near_means_within_angstrom": 0.35}, "Pt–Ru": {"least_angstrom": 2.67, "mean_angstrom": 2.92, "film_atoms": 11, "film_atoms_near_the_least": 7, "near_means_within_angstrom": 0.35}}, "in_the_top_angstrom_of_a_cell_of_the_bare_face": "2 O and 2 Ru", "area_angstrom2": 72.9, "film_principal_strains": [0.0604, -0.0635], "angle_as_laid_between_film_shortest_in_plane_bond_and_face_shortest_repeat_degrees": 9.9, "k_mesh": [4, 3, 1], "crystals": ["RuO₂ is indexed in P42/mnm, with a = 4.467 Å, c = 3.104 Å, as DFT relaxed it. It started from the Crystallography Open Database's entry 9007541, which PET-MAD relaxed first."], "structure_relaxed_by_PET_MAD": {"cell_angstrom": [[-5.439, 4.467, 0.0], [-5.439, -8.934, 0.0], [0.0, 0.0, 28.836]], "elements": ["O", "O", "O", "O", "O", "O", "Ru", "Ru", "Ru", "Ru", "Ru", "Ru", "O", "O", "O", "O", "O", "O", "O", "O", "O", "O", "O", "O", "Ru", "Ru", "Ru", "Ru", "Ru", "Ru", "O", "O", "O", "O", "O", "O", "O", "O", "O", "O", "O", "O", "Ru", "Ru", "Ru", "Ru", "Ru", "Ru", "O", "O", "O", "O", "O", "O", "O", "O", "O", "O", "O", "O", "Ru", "Ru", "Ru", "Ru", "Ru", "Ru", "O", "O", "O", "O", "O", "O", "Pt", "Pt", "Pt", "Pt", "Pt", "Pt", "Pt", "Pt", "Pt", "Pt", "Pt", "Pt", "Pt", "Pt", "Pt", "Pt", "Pt", "Pt", "Pt", "Pt", "Pt", "Pt", "Pt", "Pt", "Pt", "Pt", "Pt", "Pt", "Pt", "Pt", "Pt", "Pt", "Pt", "Pt", "Pt", "Pt", "Pt", "Pt", "Pt", "Pt", "Pt", "Pt", "Pt", "Pt"], "positions_angstrom": [[-4.715, -5.763, 5.501], [-4.715, 3.171, 5.501], [-4.715, -1.296, 5.501], [-7.435, -0.942, 5.5], [-7.435, -5.409, 5.5], [-1.996, -0.942, 5.5], [-8.929, -4.586, 6.234], [-3.49, -0.119, 6.234], [-3.49, -4.586, 6.234], [-6.209, -2.117, 6.234], [-6.209, -6.584, 6.234], [-6.209, 2.35, 6.234], [-7.848, -3.133, 6.985], [-2.409, 1.334, 6.985], [-2.409, -3.133, 6.985], [-5.129, -8.037, 6.985], [-5.129, 0.897, 6.985], [-5.129, -3.57, 6.985], [-6.439, -1.361, 7.987], [-6.439, -5.828, 7.987], [-0.999, -1.361, 7.987], [-3.719, -5.341, 7.987], [-9.158, -5.341, 7.987], [-3.719, -0.874, 7.987], [-10.75, -4.45, 8.744], [-5.311, 0.017, 8.744], [-5.311, -4.45, 8.744], [-8.031, -2.252, 8.743], [-8.031, -6.719, 8.743], [-2.591, -2.252, 8.743], [-9.632, -3.103, 9.532], [-4.193, 1.364, 9.532], [-4.193, -3.103, 9.532], [-6.912, -3.598, 9.532], [-1.473, 0.869, 9.532], [-6.912, 0.869, 9.532], [-8.213, -1.379, 10.516], [-8.204, -5.843, 10.533], [-2.741, -1.395, 10.525], [-5.472, -0.866, 10.514], [-5.504, -5.307, 10.523], [-5.464, 3.615, 10.536], [-7.117, -4.444, 11.321], [-1.628, -0.012, 11.32], [-7.074, -0.015, 11.304], [-4.397, -6.684, 11.314], [-4.348, 2.233, 11.335], [-4.344, -2.248, 11.297], [-5.962, -3.081, 12.063], [-6.014, -7.512, 12.065], [-5.947, 1.369, 12.077], [-8.726, -3.587, 12.084], [-3.237, 0.82, 12.074], [-3.237, -3.642, 12.063], [-4.6, -5.824, 13.086], [-4.519, 3.096, 13.149], [-4.481, -1.405, 13.049], [-7.26, -0.911, 13.044], [-7.315, -5.248, 13.116], [-1.763, -0.881, 13.114], [-8.924, -4.39, 13.919], [-3.405, -0.037, 13.859], [-3.417, -4.515, 13.838], [-6.093, -2.231, 13.824], [-6.237, -6.641, 13.859], [-6.122, 2.181, 13.889], [-7.667, -3.023, 14.564], [-2.411, 1.46, 14.539], [-2.155, -3.292, 14.584], [-5.102, -8.008, 14.565], [-4.998, 0.707, 14.552], [-4.873, -3.518, 14.551], [-10.87, -6.358, 16.49], [-13.74, -2.86, 16.514], [-11.124, -3.575, 16.533], [-12.818, -8.233, 16.542], [-10.574, -9.521, 16.174], [-13.384, -5.498, 16.399], [-14.683, -10.219, 16.43], [-12.542, -11.615, 16.504], [-15.413, -7.659, 16.517], [-14.25, -13.644, 16.606], [-17.22, -9.911, 16.405], [-11.791, -5.192, 18.784], [-9.344, -6.154, 18.841], [-12.264, -2.427, 18.82], [-13.815, -7.188, 18.817], [-11.342, -8.081, 18.782], [-14.305, -4.439, 18.753], [-15.748, -9.257, 18.821], [-13.278, -10.04, 18.764], [-16.285, -6.39, 18.671], [-15.2, -12.076, 18.824], [-12.784, -12.992, 18.855], [-12.767, -4.002, 21.069], [-10.294, -4.814, 21.069], [-7.822, -5.626, 21.069], [-14.744, -6.033, 21.069], [-12.272, -6.845, 21.069], [-9.8, -7.657, 21.069], [-16.722, -8.063, 21.069], [-14.25, -8.875, 21.069], [-11.778, -9.687, 21.069], [-16.228, -10.906, 21.069], [-13.756, -11.718, 21.069], [-10.789, -6.439, 23.336], [-13.756, -2.784, 23.336], [-11.283, -3.596, 23.336], [-12.766, -8.469, 23.336], [-10.294, -9.281, 23.336], [-13.261, -5.626, 23.336], [-14.744, -10.5, 23.336], [-12.272, -11.312, 23.336], [-15.239, -7.657, 23.336], [-14.25, -13.342, 23.336], [-17.217, -9.687, 23.336]]}, "structure_relaxed_by_DFT": {"cell_angstrom": [[-5.439, 4.467, 0.0], [-5.439, -8.934, 0.0], [0.0, 0.0, 28.836]], "elements": ["O", "O", "O", "O", "O", "O", "Ru", "Ru", "Ru", "Ru", "Ru", "Ru", "O", "O", "O", "O", "O", "O", "O", "O", "O", "O", "O", "O", "Ru", "Ru", "Ru", "Ru", "Ru", "Ru", "O", "O", "O", "O", "O", "O", "O", "O", "O", "O", "O", "O", "Ru", "Ru", "Ru", "Ru", "Ru", "Ru", "O", "O", "O", "O", "O", "O", "O", "O", "O", "O", "O", "O", "Ru", "Ru", "Ru", "Ru", "Ru", "Ru", "O", "O", "O", "O", "O", "O", "Pt", "Pt", "Pt", "Pt", "Pt", "Pt", "Pt", "Pt", "Pt", "Pt", "Pt", "Pt", "Pt", "Pt", "Pt", "Pt", "Pt", "Pt", "Pt", "Pt", "Pt", "Pt", "Pt", "Pt", "Pt", "Pt", "Pt", "Pt", "Pt", "Pt", "Pt", "Pt", "Pt", "Pt", "Pt", "Pt", "Pt", "Pt", "Pt", "Pt", "Pt", "Pt", "Pt", "Pt"], "positions_angstrom": [[-4.715, -5.763, 5.501], [-4.715, 3.171, 5.501], [-4.715, -1.296, 5.501], [-7.435, -0.942, 5.5], [-7.435, -5.409, 5.5], [-1.996, -0.942, 5.5], [-8.929, -4.586, 6.234], [-3.49, -0.119, 6.234], [-3.49, -4.586, 6.234], [-6.209, -2.117, 6.234], [-6.209, -6.584, 6.234], [-6.209, 2.35, 6.234], [-7.848, -3.133, 6.985], [-2.409, 1.334, 6.985], [-2.409, -3.133, 6.985], [-5.129, -8.037, 6.985], [-5.129, 0.897, 6.985], [-5.129, -3.57, 6.985], [-6.439, -1.361, 7.987], [-6.439, -5.828, 7.987], [-0.999, -1.361, 7.987], [-3.719, -5.341, 7.987], [-9.158, -5.341, 7.987], [-3.719, -0.874, 7.987], [-10.75, -4.45, 8.744], [-5.311, 0.017, 8.744], [-5.311, -4.45, 8.744], [-8.031, -2.252, 8.743], [-8.031, -6.719, 8.743], [-2.591, -2.252, 8.743], [-9.632, -3.103, 9.532], [-4.193, 1.364, 9.532], [-4.193, -3.103, 9.532], [-6.912, -3.598, 9.532], [-1.473, 0.869, 9.532], [-6.912, 0.869, 9.532], [-8.209, -1.373, 10.517], [-8.19, -5.841, 10.535], [-2.731, -1.395, 10.528], [-5.463, -0.873, 10.516], [-5.499, -5.311, 10.524], [-5.446, 3.602, 10.54], [-7.12, -4.442, 11.315], [-1.616, -0.026, 11.315], [-7.077, -0.019, 11.301], [-4.402, -6.683, 11.306], [-4.338, 2.217, 11.33], [-4.347, -2.25, 11.29], [-5.966, -3.092, 12.056], [-6.023, -7.517, 12.052], [-5.948, 1.357, 12.066], [-8.737, -3.583, 12.07], [-3.236, 0.796, 12.062], [-3.241, -3.641, 12.058], [-4.611, -5.833, 13.076], [-4.505, 3.07, 13.126], [-4.493, -1.412, 13.04], [-7.262, -0.914, 13.032], [-7.321, -5.253, 13.095], [-1.746, -0.889, 13.106], [-8.944, -4.417, 13.901], [-3.393, -0.081, 13.86], [-3.424, -4.528, 13.837], [-6.101, -2.226, 13.819], [-6.252, -6.633, 13.851], [-6.116, 2.174, 13.879], [-7.669, -3.076, 14.515], [-2.432, 1.445, 14.499], [-2.171, -3.29, 14.548], [-5.133, -8.023, 14.529], [-5.019, 0.662, 14.5], [-4.868, -3.517, 14.526], [-10.92, -6.364, 16.446], [-13.805, -2.846, 16.462], [-11.176, -3.62, 16.492], [-12.842, -8.231, 16.515], [-10.67, -9.598, 16.102], [-13.434, -5.482, 16.332], [-14.683, -10.264, 16.422], [-12.554, -11.686, 16.449], [-15.412, -7.707, 16.506], [-14.282, -13.643, 16.574], [-17.236, -9.933, 16.392], [-11.808, -5.171, 18.732], [-9.352, -6.127, 18.779], [-12.278, -2.407, 18.763], [-13.808, -7.15, 18.761], [-11.332, -8.055, 18.721], [-14.326, -4.416, 18.683], [-15.76, -9.235, 18.773], [-13.282, -10.006, 18.722], [-16.298, -6.356, 18.618], [-15.207, -12.054, 18.749], [-12.777, -12.946, 18.803], [-12.748, -3.913, 20.992], [-10.276, -4.725, 20.992], [-7.803, -5.537, 20.992], [-14.726, -5.943, 20.992], [-12.254, -6.755, 20.992], [-9.781, -7.567, 20.992], [-16.704, -7.974, 20.992], [-14.232, -8.786, 20.992], [-11.759, -9.598, 20.992], [-16.209, -10.816, 20.992], [-13.737, -11.628, 20.992], [-10.77, -6.349, 23.259], [-13.737, -2.694, 23.259], [-11.264, -3.507, 23.259], [-12.748, -8.38, 23.259], [-10.276, -9.192, 23.259], [-13.242, -5.537, 23.259], [-14.726, -10.41, 23.259], [-12.254, -11.222, 23.259], [-15.22, -7.567, 23.259], [-14.231, -13.253, 23.259], [-17.198, -9.598, 23.259]]}, "run_times": ["search of a film's placings with PET-MAD (116 atoms): 65 s on 16 vCPUs (AMD EPYC).", "r²SCAN+rVV10 relaxation of a slab, 5 runs (44 to 116 atoms): 102 to 413 s each on 16 vCPUs (AMD EPYC)."]}